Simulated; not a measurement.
{"formula": "Y3In3HfTe8", "space_group": "R-3m", "property": "orbital make-up of the electronic states", "method": {"name": "r²SCAN+rVV10, with Löwdin's projections of the states", "program": "our DFT code", "known_error": "In our tests on 61 crystals, our DFT code and VASP agreed within 0.05 eV on a centre and 1 point on a share nine times in ten, but another choice of orbitals often changes a share by 10 to 60% of itself, and typically moves a centre by 0.1 eV, or by 0.3 for an early metal's d and 0.7 for a metal's p."}, "notes": ["Our DFT code projects the states on free atoms' orbitals, made orthogonal by Löwdin's method, and our own script averages over energy, so counts and shares are approximate.", "A shell's centre is the mean energy of the middle 80% of its filled states, over all its element's atoms, and its marks are the means around their 10% and 90% points. Its count includes its share of the bonds, so a formally empty shell has one too.", "Energies are from the Fermi level, and states are counted down to −17 eV. A shell may have gaps between its marks, so its centre is a mean and needn't be a level. Weight in a distant band can pull a mark far out, and the centre too.", "Densities of states are of both spins, and are converged to about 5%, except beside narrow peaks and in dips. Those at the Fermi level are averaged over about 0.1 eV, so beside a steep edge they take in its tail.", "The rest of the states lies in shells that aren't named, such as most elements' outer s, or in no orbital, as between the atoms. Most metals' empty p shells aren't projected on, so their neighbours' counts and shares take in part of that weight.", "The d shell of Y is wide enough to take in part of the neighbours' states, so its weight in the filled states and at the Fermi level can be too high.", "These states are calculated without spin–orbit coupling, which would split Hf 5d, In 5p and Te 5p."], "caution": "The crystal's structure or ground state is in some doubt; see the notes after the results.", "values": {"filled_shells": {"Y 4d": {"electrons_per_atom": 1.9, "centre_eV": null, "lower_mark_eV": null, "upper_mark_eV": -1.6}, "In 5s": {"electrons_per_atom": 1.8, "centre_eV": -4.11, "lower_mark_eV": -6.5, "upper_mark_eV": -1.2}, "In 5p": {"electrons_per_atom": 1.1, "centre_eV": null, "lower_mark_eV": null, "upper_mark_eV": -2.6}, "Hf 5d": {"electrons_per_atom": 2.7, "centre_eV": null, "lower_mark_eV": null, "upper_mark_eV": -1.8}, "Te 5s": {"electrons_per_atom": 1.7, "centre_eV": -11.72, "lower_mark_eV": -12.2, "upper_mark_eV": -10.2}, "Te 5p": {"electrons_per_atom": 4.5, "centre_eV": -3.28, "lower_mark_eV": -5.1, "upper_mark_eV": -1.8}}, "states_at_the_fermi_level_per_eV_per_atom": 0.054, "mean_states_per_eV_per_atom_in_ranges_from_the_fermi_level": {"−1.5 to 0 eV": 0.18, "−0.3 to 0 eV": 0.027, "0 to 0.3 eV": 0.12, "0 to 1.5 eV": 0.54}, "shares_at_the_fermi_level_percent": {"Y 4d": 40, "Hf 5d": 30, "Te 5p": 15, "In 5s": 6, "In 5p": 3, "Te 5s": 1, "the rest": 6}, "states_at_the_fermi_level_per_eV_per_atom_of_its_element": {"Y 4d": 0.11, "In 5s": 0.015, "In 5p": 0.009, "Hf 5d": 0.24, "Te 5s": 0.001, "Te 5p": 0.015}}, "structure": {"cell": {"a": 8.589, "c": 23.986}, "sites": [["Y", "9d", 0.5, 0, 0.5], ["In", "9e", 0.5, 0, 0], ["Hf", "3b", 0, 0, 0.5], ["Te", "6c", 0, 0, 0.2415], ["Te", "18h", 0.1588, 0.8412, 0.5722]], "relaxed_in": "r²SCAN+rVV10", "starting_structure": "a calculated one from the Alexandria database"}, "ground_state": {"method": "r²SCAN+rVV10", "program": "our DFT code", "energy_above_hull_meV_per_atom": 33, "magnetic_order": "none"}, "notes_on_the_results": {"notes": ["Part of Y 4d lies far down, among the s bands, which pull its lower mark down to −10.0 eV, and can pull its centre too, which comes out at −3.63 eV, so neither is given as a value.", "Part of In 5p lies far down, among the s bands, which pull its lower mark down to −11.8 eV, and can pull its centre too, which comes out at −5.33 eV, so neither is given as a value.", "Part of Hf 5d lies far down, among the s bands, which pull its lower mark down to −9.0 eV, and can pull its centre too, which comes out at −3.55 eV, so neither is given as a value.", "Within 1.5 eV of the Fermi level the density of states, per eV and atom and averaged over about 0.1 eV, is highest (1.01) at the upper end of that range. Within 1.5 eV of the Fermi level it is lowest (0.026) at −0.15 eV.", "The remaining notes are on the crystal's structure and ground state.", "The ground state's bands, in r²SCAN+rVV10, touch or overlap only slightly, and that functional can close a real gap."]}, "run_times": {"this_property": ["Our DFT code, r²SCAN+rVV10 single point with density of states (15 atoms, 5×5×5 k-mesh, 10×10×10 k-mesh for the density of states): 57 s on 16 vCPUs (AMD EPYC)."]}}